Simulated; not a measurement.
{"formula": "NaMgNpBr6", "space_group": "P-31c", "property": "orbital make-up of the electronic states", "method": {"name": "r²SCAN+U (U = 1 eV on Np), with Löwdin's projections of the states", "program": "dft", "known_error": "We haven't tested it with a U on an f shell, and without a U another choice of orbitals often changes a share by 10 to 60% of itself, and typically moves a centre by 0.1 eV, or by 0.3 for an early metal's d and 0.7 for a metal's p."}, "notes": ["The DFT code projects the states on free atoms' orbitals, made orthogonal by Löwdin's method, and our own script averages over energy, so counts and shares are approximate.", "A shell's centre is the mean energy of the middle 80% of its filled states, over all its element's atoms, and its marks are the means around their 10% and 90% points. Its count includes its share of the bonds, so a formally empty shell has one too.", "Energies are from the valence-band top, and states are counted down to −12 eV, or −17 for Np 6d and Br 4p. A shell may have gaps between its marks, so its centre is a mean and needn't be a level. Weight in a distant band can pull a mark far out, and the centre too.", "The U lowers the filled states of the shell that it acts on and raises the empty ones, so these figures depend on its size.", "In reality the 5f states of Np are much changed by spin–orbit coupling and by correlation, which are left out, so their figures are only a rough guide.", "The shares of the highest filled and the lowest empty state are means over any states that are degenerate with them. Those within 0.3 eV can differ, since a flatter band nearby can outweigh that state.", "The rest of the states lies in shells that aren't named, such as most elements' outer s, or in no orbital, as between the atoms. Most metals' empty p shells aren't projected on, so their neighbours' counts and shares take in part of that weight.", "The d shell of Np is wide enough to take in part of the neighbours' states, so its weight in the filled states can be too high.", "These states are calculated without spin–orbit coupling, which would split Br 4p.", "The remaining notes are on the crystal's structure and ground state.", "The ground state's moments on neptunium are the spins alone, without the orbital moments that spin–orbit coupling brings. The real moments on neptunium, and their order, may be quite different, or they may vanish.", "With spin–orbit coupling a gap in r²SCAN+U is usually too narrow, so it needn't be nearer the real one than the gap without.", "r²SCAN+U can choose the wrong magnetic order, or give one to a crystal that really has none."], "caution": "The crystal's structure or ground state is in some doubt; see the notes after the results.", "values": {"filled_shells": {"Np 6d": {"electrons_per_atom": 1.7, "centre_eV": null, "lower_mark_eV": null, "upper_mark_eV": -2.0}, "Np 5f": {"electrons_per_atom": 4.2, "centre_eV": -0.32, "lower_mark_eV": -1.8, "upper_mark_eV": -0.1}, "Br 4p": {"electrons_per_atom": 5.5, "centre_eV": -2.45, "lower_mark_eV": -3.7, "upper_mark_eV": -1.5}}, "shares_within_0.3_eV_of_the_valence_band_top_percent": {"Np 5f": 87, "Br 4p": 12, "the rest": 1}, "shares_within_0.3_eV_of_the_conduction_band_bottom_percent": {"Np 5f": 96, "Br 4p": 3, "the rest": 1}, "shares_of_the_highest_filled_state_percent": {"Np 5f": 75, "Br 4p": 25, "the rest": 1}, "shares_of_the_lowest_empty_state_percent": {"Np 5f": 97, "Br 4p": 1, "the rest": 1}, "other_spins_edge_below_the_valence_band_top_eV": 1.25, "other_spins_edge_above_the_conduction_band_bottom_eV": 0.85, "top_and_bottom_have_opposite_spins": false}, "structure": {"cell": {"a": 7.167, "c": 12.941}, "sites": [["Na", "2b", 0, 0, 0], ["Mg", "2c", "1/3", "2/3", 0.25], ["Np", "2d", "2/3", "1/3", 0.25], ["Br", "12i", 0.0243, 0.3623, 0.1302]], "relaxed_in": "r²SCAN+U (U = 1 eV on Np)", "starting_structure": "a calculated one from the Alexandria database"}, "ground_state": {"method": "r²SCAN+U", "program": "dft", "energy_above_hull_meV_per_atom": 37, "magnetic_order": "ferromagnetic", "kind_of_order_is_decided_in_this_method": false}, "notes_on_the_results": {"notes": ["Part of Np 6d lies far down, among the s bands, which pull its lower mark down to −14.6 eV, and can pull its centre too, which comes out at −4.60 eV, so neither is given as a value.", "The remaining notes are on the crystal's structure and ground state.", "The magnetic order is undecided, since the lowest states are too close to rank with confidence. The spins lie 7.2 Å or more apart and hardly couple, so they would be paramagnetic at all but the lowest temperatures.", "The electrons with a U may settle in several states, and this is the lowest that a search found in this cell."]}, "run_times": {"this_property": ["r²SCAN+U single point with density of states (18 atoms, 48 k-points, 405-point k-mesh for the density of states, spin-polarised): 81 s on 16 vCPUs (Intel Xeon)."]}}